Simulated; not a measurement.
{"formula": "La3(BO3)S3", "space_group": "P-1", "property": "Seebeck coefficient against doping and temperature", "of": {"carriers": "holes"}, "method": {"name": "Boltzmann equation at a constant relaxation time, on r²SCAN's bands with spin–orbit coupling", "program": "The DFT code and BoltzTraP2 26.3.1", "known_error": "In our only tests with gaps over 1 eV in r²SCAN, on three oxides and TiCoSb, whose gaps reach 2.2 eV, it fell short of all 14 measured coefficients, typically by a third. Our checks add no k-points between the lines that a note describes, so a value can occasionally be off by several times what they show, above all where many bands cross near an edge, as in a supercell."}, "notes": ["Each mass is that of one parabolic band with as many holes and the same conductivity or Seebeck coefficient.", "The values without an axis are for grains of all orientations side by side. In so low a symmetry the axes are the conductivity's principal ones, which are found anew at each doping and temperature.", "While one sign of carrier conducts, the coefficient depends on how the relaxation time changes with energy, and not on its length. The second set of values has scattering in proportion to the density of states, which in doped crystals missed measurements by more, nearly always falling short, and sometimes had the wrong sign.", "The highest power factor is sought among the dopings of 10¹⁷ to 10²¹ per cm³ that give the coefficient the carriers' own sign, and leave the Fermi level within 0.5 eV of the gap.", "Doping only moves the Fermi level in the static crystal's bands, which is crude at 10²¹ per cm³. Phonon drag and polarons are left out, and whether the crystal can be so doped or so heated isn't calculated.", "The remaining notes are on the crystal's structure and ground state.", "The gap in r²SCAN is typically 20 to 30% too narrow, by our tests."], "values": {"net_doping_per_cm3": [1e+18, 1e+19, 1e+20, 1e+21], "seebeck_coefficient_microvolt_per_K": {"300 K": [530, 334, 159, 40], "600 K": [636, 438, 247, 93], "900 K": [698, 500, 305, 135]}, "seebeck_coefficient_with_scattering_by_density_of_states_microvolt_per_K": {"300 K": [456, 260, 89, 5], "600 K": [559, 362, 172, 41], "900 K": [623, 425, 232, 72]}, "seebeck_coefficient_by_axis_microvolt_per_K": {"best conducting": {"300 K": [532, 336, 160, 34], "600 K": [626, 429, 237, 88], "900 K": [685, 488, 293, 132]}, "second": {"300 K": [535, 340, 164, 39], "600 K": [649, 451, 259, 71], "900 K": [699, 501, 302, 97]}, "third": {"300 K": [510, 315, 145, 79], "600 K": [654, 457, 273, 156], "900 K": [750, 552, 360, 198]}}, "conductivity_over_relaxation_time_1e18_per_ohm_m_s": {"300 K": [0.022, 0.22, 1.9, 10], "600 K": [0.015, 0.15, 1.4, 9.4], "900 K": [0.011, 0.11, 1.1, 8.4]}, "conductivity_over_relaxation_time_by_axis_1e18_per_ohm_m_s": {"best conducting": {"300 K": [0.041, 0.41, 3.7, 20], "600 K": [0.028, 0.28, 2.6, 17], "900 K": [0.02, 0.2, 1.9, 14]}, "second": {"300 K": [0.017, 0.17, 1.5, 8.1], "600 K": [0.013, 0.12, 1.2, 7.4], "900 K": [0.0098, 0.098, 0.94, 6.4]}, "third": {"300 K": [0.0081, 0.079, 0.64, 3.5], "600 K": [0.0053, 0.053, 0.49, 4.1], "900 K": [0.0048, 0.047, 0.47, 4.5]}}, "undoped_seebeck_coefficient_microvolt_per_K": {"900 K": -595}, "undoped_seebeck_coefficient_with_scattering_by_density_of_states_microvolt_per_K": {"900 K": -983}, "undoped_seebeck_coefficient_by_axis_microvolt_per_K": {"best conducting": {"900 K": -597}, "second": {"900 K": -998}, "third": {"900 K": 1145}}, "undoped_conductivity_over_relaxation_time_1e18_per_ohm_m_s": {"900 K": 2.8e-05}, "undoped_conductivity_over_relaxation_time_by_axis_1e18_per_ohm_m_s": {"best conducting": {"900 K": 3.8e-05}, "second": {"900 K": 3.6e-05}, "third": {"900 K": 8.4e-06}}, "undoped_carriers_of_each_sign_per_cm3": {"900 K": 600000000000000.0}, "fermi_level_below_the_valence_band_top_eV": {"300 K": [-0.09, -0.03, 0.04, 0.18], "600 K": [-0.26, -0.14, -0.01, 0.16], "900 K": [-0.45, -0.27, -0.09, 0.13]}, "conductivity_mass_in_electron_masses": {"300 K": [1.3, 1.3, 1.5, 2.7], "600 K": [1.9, 1.9, 2.0, 3.0], "900 K": [2.5, 2.5, 2.6, 3.3]}, "seebeck_mass_in_electron_masses": {"300 K": [1.3, 1.3, 1.4, 1.4], "600 K": [1.5, 1.5, 1.5, 1.7], "900 K": [1.6, 1.6, 1.6, 1.7]}, "highest_power_factor_over_relaxation_time_1e10_W_per_m_K2_s": {"300 K": 4.9, "600 K": 10, "900 K": 16}, "doping_at_that_power_factor_per_cm3": {"300 K": 1e+20, "600 K": 3e+20, "900 K": 6e+20}, "seebeck_coefficient_at_that_power_factor_microvolt_per_K": {"300 K": 142, "600 K": 164, "900 K": 164}, "gap_of_these_bands_eV": 1.98}, "structure": {"cell": {"a": 4.195, "b": 7.921, "c": 11.562, "alpha": 90.95, "beta": 91.5, "gamma": 90.68}, "sites": [["La", "2i", 0.2257, 0.2451, 0.0062], ["La", "2i", 0.2286, 0.6304, 0.6747], ["La", "2i", 0.268, 0.1387, 0.6471], ["B", "2i", 0.3913, 0.5578, 0.1508], ["O", "2i", 0.2653, 0.6209, 0.0496], ["O", "2i", 0.2832, 0.4056, 0.1918], ["O", "2i", 0.3349, 0.3671, 0.8019], ["S", "2i", 0.2323, 0.6289, 0.4161], ["S", "2i", 0.254, 0.9378, 0.8621], ["S", "2i", 0.2528, 0.1154, 0.3939]], "relaxed_in": "r²SCAN", "starting_structure": "a guess, made by putting other elements into another crystal's structure, and relaxing or resizing it with learned potentials"}, "ground_state": {"method": "r²SCAN", "program": "dft", "energy_above_hull_meV_per_atom": 0, "magnetic_order": "none"}, "notes_on_the_results": {"notes": ["The bands have a gap of 1.98 eV, against a gap of 1.99 eV without spin–orbit coupling. r²SCAN puts empty f bands too low and filled ones too high, so these results would be unreliable if the narrow f bands of La lay near a band edge, which this calculation doesn't tell.", "Within 0.3 eV of their top, the valence bands have maxima at Γ (one valley), at Γ (one valley, 0.21 eV lower) and at the zone-boundary point k = (0, 0.5, −0.5) (one valley, 0.27 eV lower). Here k is in the reciprocal axes of the conventional cell. Valleys with a barrier of under 15 meV between them count as one. Where two bands cross, the interpolation can make the crossing look like a valley.", "The sums count the calculated bands' states within 1.2 eV of the band edges, with BoltzTraP2's limit on the Fermi function's argument (fd._FD_XMAX) set to 60. For the second set, our script finds the mean squared velocity at each energy in bins of 0.005 meV, on up to eight randomly shifted k-meshes.", "BoltzTraP2 interpolated the bands from 518 k-points that symmetry leaves distinct, and misses further points near the edges by about 1 meV. The crystal's lattice planes lie up to 11.6 Å apart, so each k-point near a band edge was put on a line of 12 across the zone, at right angles to those planes. As a check, the sums were repeated with lines of half as many, and with a Fourier series that is smoother from one line to the next, each time with other random shifts. That changes the given tables of Seebeck coefficients and conductivities by 3% or less, with a coefficient's size taken as at least 86 μV/K and at most 500.", "The undoped values hang on the gap, and the coefficient above all on the assumption that electrons and holes have the same relaxation time. At 900 K they hold only for a perfect crystal, since a real one's defects can outnumber so few carriers. At 300 and 600 K so few carriers cross the gap that they aren't given."]}, "run_times": {"this_property": ["r²SCAN+SOC single point with band energies, 3 runs (20 atoms, 24 k-points): from 46 s (bands at 55 k-points) to 95 s (bands at 132 k-points) on 16 vCPUs (AMD EPYC), summing to 3.8 min.", "r²SCAN+SOC single point with band energies, 2 runs (20 atoms, 24 k-points, bands at 132 k-points): 4.0 to 5.7 min each on 16 vCPUs (Intel Xeon).", "BoltzTraP2, band interpolation and Boltzmann transport, 3 runs (20 atoms, 12 bands): from 14 s (317 irreducible k-points) to 20 s (518 irreducible k-points) on 4 vCPUs (AMD EPYC), summing to 50 s.", "BoltzTraP2, band interpolation and search for valleys (20 atoms, 12 bands, 260 irreducible k-points): 3 s on 4 vCPUs (Intel Xeon).", "Together these used 3.6 vCPU-hours."]}}